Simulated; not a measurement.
{"formula": "RbSc(SeO3)2", "space_group": "P6_3mc", "property": "the band gap as a Kohn–Sham gap plus an explicit derivative discontinuity", "method": {"name": "the GLLB-SC potential, starting from the crystal as relaxed in r²SCAN", "program": "GPAW 26.7.0", "run_in": "GLLB-SC", "in_general": "Kuisma and colleagues' potential (2010) models exact exchange, and jumps when an electron is added. It runs self-consistently on the ground state's structure, in any antiferromagnetic order, without spin–orbit coupling. Against measured gaps (Tran and Blaha's list, 2017), at measured cells, ours err by 0.35 eV without bias for 29 common s–p semiconductors. They average 0.8 eV too high for 19 wide-gap insulators, and 0.9 too low for four copper(I) compounds. GPAW gives the levels and the discontinuity, and our own scripts find the band edges. Any check in JDFTx uses pseudopotentials from an atomic solver of our own, since it can't read GPAW's files."}, "values": {"band_gap_in_GLLB-SC_in_eV": 7.19, "excess_of_the_least_direct_gap_over_the_band_gap_in_GLLB-SC_in_eV": 0.11}, "structure": {"cell": {"a": 5.622, "c": 12.263}, "sites": [["Rb", "2b", "1/3", "2/3", 0], ["Sc", "2b", "1/3", "2/3", 0.3092], ["Se", "2a", 0, 0, 0.3441], ["Se", "2b", "1/3", "2/3", 0.6527], ["O", "6c", 0.1559, 0.8441, 0.4084], ["O", "6c", 0.4904, 0.5096, 0.7119]], "relaxed_in": "r²SCAN", "starting_structure": "a measured one from the Crystallography Open Database"}, "notes_on_the_results": {"notes": ["Band gap in GLLB-SC, by GPAW, on the structure that r²SCAN gave: 7.19 eV, indirect, from a point near k = (0.08, 0.04, 0) to M. The least direct gap is 7.30 eV, at M. Here k is in the reciprocal axes of the conventional cell.", "The Kohn–Sham levels lie 5.45 eV apart, and the derivative discontinuity raises the empty ones by 1.74 eV.", "Band gap in r²SCAN itself, by our DFT code in the ground state: 4.72 eV, indirect, from a point near k = (0.12, 0, 0) to Γ."]}, "run_times": {"this_calculation": ["GPAW, GLLB-SC ground state and band-edge search (20 atoms, 32 k-points): 7.2 min on 16 vCPUs (AMD EPYC)."]}}